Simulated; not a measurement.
{"formula": "Li3TaO4", "space_group": "C2/c", "property": "Seebeck coefficient against doping and temperature", "of": {"carriers": "electrons"}, "method": {"name": "Boltzmann equation at a constant relaxation time, on r²SCAN's bands with spin–orbit coupling", "program": "The DFT code and BoltzTraP2 26.3.1", "known_error": "In our only tests with gaps over 1 eV in r²SCAN, on three oxides and TiCoSb, whose gaps reach 2.2 eV, it fell short of all 14 measured coefficients, typically by a third. Our checks add no k-points between the lines that a note describes, so a value can occasionally be off by several times what they show, above all where many bands cross near an edge, as in a supercell."}, "notes": ["Each mass is that of one parabolic band with as many electrons and the same conductivity or Seebeck coefficient.", "The values without an axis are for grains of all orientations side by side. In so low a symmetry the axes are the conductivity's principal ones, which are found anew at each doping and temperature.", "While one sign of carrier conducts, the coefficient depends on how the relaxation time changes with energy, and not on its length. The second set of values has scattering in proportion to the density of states, which in doped crystals missed measurements by more, nearly always falling short, and sometimes had the wrong sign.", "Doping only moves the Fermi level in the static crystal's bands, which is crude at 10²¹ per cm³. Phonon drag and polarons are left out, and whether the crystal can be so doped or so heated isn't calculated.", "The remaining notes are on the crystal's structure and ground state.", "In a wide-gap oxide of Ti, V, Nb, Ta, Mo or W, the gap in r²SCAN is typically 0 to 15% below the measured edge of absorption, by our tests."], "caution": "Some of these results are doubtful; see the notes after them.", "values": {"net_doping_per_cm3": [1e+18, 1e+19, 1e+20, 1e+21], "seebeck_coefficient_microvolt_per_K": {"300 K": [-635, -438, -255, -122], "600 K": [-763, -565, -369, -185], "900 K": [-814, -615, -417, -224]}, "seebeck_coefficient_with_scattering_by_density_of_states_microvolt_per_K": {"300 K": [-531, -334, -146, -27], "600 K": [-659, -461, -266, -95], "900 K": [-732, -534, -337, -151]}, "seebeck_coefficient_by_axis_microvolt_per_K": {"best conducting": {"300 K": [-610, -413, -234, -105], "600 K": [-765, -567, -372, -198], "900 K": [-825, -626, -429, -237]}, "second": {"300 K": [-643, -446, -257, -129], "600 K": [-746, -547, -350, -159], "900 K": [-824, -625, -427, -232]}, "third": {"300 K": [-665, -468, -283, -136], "600 K": [-780, -582, -385, -197], "900 K": [-789, -591, -393, -197]}}, "conductivity_over_relaxation_time_1e18_per_ohm_m_s": {"300 K": [0.0097, 0.097, 0.9, 6.8], "600 K": [0.0058, 0.057, 0.56, 4.8], "900 K": [0.004, 0.04, 0.39, 3.6]}, "conductivity_over_relaxation_time_by_axis_1e18_per_ohm_m_s": {"best conducting": {"300 K": [0.012, 0.12, 1.1, 7.5], "600 K": [0.0063, 0.063, 0.61, 5.2], "900 K": [0.0045, 0.045, 0.45, 4.1]}, "second": {"300 K": [0.01, 0.1, 0.95, 6.6], "600 K": [0.0058, 0.058, 0.57, 4.6], "900 K": [0.0038, 0.038, 0.38, 3.5]}, "third": {"300 K": [0.0071, 0.071, 0.7, 6.3], "600 K": [0.0052, 0.051, 0.51, 4.6], "900 K": [0.0036, 0.036, 0.36, 3.1]}}, "fermi_level_above_the_conduction_band_bottom_eV": {"300 K": [-0.12, -0.06, 0.0, 0.09], "600 K": [-0.33, -0.21, -0.09, 0.04], "900 K": [-0.56, -0.38, -0.21, -0.02]}, "conductivity_mass_in_electron_masses": {"300 K": [2.9, 2.9, 3.1, 4.2], "600 K": [4.9, 4.9, 5.0, 5.8], "900 K": [7.1, 7.1, 7.1, 7.8]}, "seebeck_mass_in_electron_masses": {"300 K": [3.0, 3.0, 3.3, 4.6], "600 K": [4.0, 4.0, 4.1, 4.2], "900 K": [4.0, 4.0, 4.0, 3.9]}, "highest_power_factor_over_relaxation_time_1e10_W_per_m_K2_s": {"300 K": 10, "600 K": 17, "900 K": 18}, "doping_at_that_power_factor_per_cm3": {"300 K": 1e+21, "600 K": 1e+21, "900 K": 1e+21}, "seebeck_coefficient_at_that_power_factor_microvolt_per_K": {"300 K": -124, "600 K": -185, "900 K": -224}, "gap_of_these_bands_eV": 5.1}, "structure": {"cell": {"a": 8.478, "b": 8.494, "c": 9.28, "beta": 117.06}, "sites": [["Li", "8f", 0.0413, 0.1023, 0.1251], ["Li", "8f", 0.1809, 0.3767, 0.3637], ["Li", "8f", 0.1869, 0.1186, 0.8862], ["Ta", "8f", 0.0796, 0.3583, 0.6248], ["O", "8f", 0.0578, 0.3904, 0.1126], ["O", "8f", 0.0606, 0.1372, 0.6179], ["O", "8f", 0.1657, 0.3762, 0.8625], ["O", "8f", 0.1956, 0.1249, 0.3678]], "relaxed_in": "r²SCAN", "starting_structure": "a measured one from the Crystallography Open Database"}, "ground_state": {"method": "r²SCAN", "program": "dft", "energy_above_hull_meV_per_atom": 0, "magnetic_order": "none"}, "notes_on_the_results": {"notes": ["The bands have a gap of 5.10 eV, against a gap of 5.15 eV without spin–orbit coupling.", "Within 0.3 eV of their bottom, the conduction bands have minima at Γ (one valley), at Γ (one valley, 0.09 eV higher), at the zone-boundary point k = (0, 0, 0.5) (one valley, 0.12 eV higher) and at Γ (one valley, 0.15 eV higher). Here k is in the reciprocal axes of the conventional cell. Valleys with a barrier of under 15 meV between them count as one. Where two bands cross, the interpolation can make the crossing look like a valley.", "The sums count the calculated bands' states within 1.2 eV of the band edges, with BoltzTraP2's limit on the Fermi function's argument (fd._FD_XMAX) set to 60. For the second set, our script finds the mean squared velocity at each energy in bins of 0.005 meV, on up to eight randomly shifted k-meshes.", "BoltzTraP2 interpolated the bands from 495 k-points that symmetry leaves distinct, and misses further points near the edges by about 2 meV. The crystal's lattice planes lie up to 8.3 Å apart, so each k-point near a band edge was put on a line of 16 across the zone, at right angles to those planes. As a check, the sums were repeated with lines of half as many, and with a Fourier series that is smoother from one line to the next, each time with other random shifts. That changes the given tables of Seebeck coefficients and conductivities by 1% or less, with a coefficient's size taken as at least 86 μV/K and at most 500.", "The highest power factor is sought among the dopings of 10¹⁷ to 10²¹ per cm³ that give the coefficient the carriers' own sign, and leave the Fermi level within 0.5 eV of the gap. At 600 and 900 K it is still rising at one of those limits."]}, "run_times": {"this_property": ["r²SCAN+SOC single point with band energies, 4 runs (32 atoms, 32 k-points): from 33 s (bands at 47 k-points) to 3.0 min (bands at 200 k-points) on 16 vCPUs, summing to 5.8 min.", "BoltzTraP2, band interpolation and Boltzmann transport, 3 runs (32 atoms, 30 bands): from 41 s to 55 s (both of those: 495 irreducible k-points) on 4 vCPUs (Intel Xeon), summing to 2.4 min.", "BoltzTraP2, band interpolation and search for valleys (32 atoms, 30 bands, 102 irreducible k-points): 3 s on 4 vCPUs (AMD EPYC).", "Together these used 1.7 vCPU-hours."]}}